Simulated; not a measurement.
{"formula": "MgMn2S4", "space_group": "Imma", "property": "Bader charges", "method": {"name": "r²SCAN, with Bader's analysis of the density", "program": "our DFT code", "known_error": "In our tests on over 100 crystals, our DFT code's and VASP's mean charges of an element differed by 0.01 e in the median, and by about 0.3 e at most, in perchlorates, where our DFT code's match a calculation with all the electrons."}, "notes": ["Sites are numbered by element in the order of the structure's list, and are given only where an element's atoms differ by 0.05 e or more.", "A Bader charge is not an oxidation state: in a salt it's usually smaller, and in an alloy it also counts how the atoms share the space.", "Our own script averages the atoms' charges, and gives any maximum of the density on a bond between two like atoms of a non-metal or metalloid to those atoms.", "The remaining notes are on the crystal's structure and ground state.", "r²SCAN can choose the wrong magnetic order, or give one to a crystal that really has none."], "caution": "The crystal's structure or ground state is in some doubt; see the notes after the results.", "values": {"mean_charges_e": {"Mg": 1.7, "Mn": 1.34, "S": -1.09}, "charges_of_unlike_sites_e": {"Mn1": 1.31, "Mn2": 1.37, "S1": -0.96, "S2": -1.23}, "mean_basin_volumes_Å3": {"Mg": 5.6, "Mn": 10.2, "S": 26.5}}, "structure": {"cell": {"a": 7.069, "b": 7.352, "c": 10.174}, "sites": [["Mg", "4a", 0, 0, 0], ["Mn", "4b", 0, 0, 0.5], ["Mn", "4c", 0.25, 0.25, 0.25], ["S", "8h", 0, 0.0316, 0.2507], ["S", "8i", 0.2489, 0.25, 0.4839]], "relaxed_in": "r²SCAN", "starting_structure": "a calculated one from the Materials Project"}, "ground_state": {"method": "r²SCAN", "program": "our DFT code", "energy_above_hull_meV_per_atom": 42, "magnetic_order": "antiferromagnetic"}, "notes_on_the_results": {"notes": ["The remaining notes are on the crystal's structure and ground state.", "The crystal's relaxation began in space group C2/m with 14 atoms in the primitive cell, and ended within 0.03 Å of the higher symmetry of space group Imma.", "Learned potentials relaxed some other structures of this formula and put them higher, and DFT didn't calculate them, so one may still be lower.", "In its magnetic order, a distortion shifts atoms by up to 0.05 Å, which is averaged out in the structure that is given.", "Calculated moments can open a gap as narrow as this crystal's in one that is really a metal, as r²SCAN's do in TaSe₂, though a real gap may also be wider."]}, "run_times": {"this_property": ["Our DFT code, r²SCAN single point with Bader charges (28 atoms, 192 k-points, spin-polarised): 3.1 min on 16 vCPUs (AMD EPYC)."]}}